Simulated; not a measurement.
{"formula": "SnTe", "space_group": "Fm-3m", "property": "the optical frequencies, with the atoms that move in each", "method": {"name": "lattice dynamics at Γ, starting from the crystal as relaxed in vdW-DF3-opt2", "program": "VASP 6.6.1", "run_in": "vdW-DF3-opt2", "as_run": ["VASP calculated the vibrations at Γ from displacements in vdW-DF3-opt2, for the relaxed crystal."], "by_quantity": ["highest phonon at Γ without LO–TO splitting: vdW-DF3-opt2; too near zero to be told from an imaginary frequency"], "in_general": "The harmonic frequencies at the zone centre of the primitive cell are calculated in the ground state's own method and magnetic order, for a metal or an insulator. They leave out the longitudinal shift, anharmonicity and the rest of the zone, so they can't show that a crystal is stable. Against 15 or more crystals' measurements, r²SCAN's and HSE06's highest frequency was typically 2 or 3% off, more if soft. Our DFT code gives the force constants, or VASP the forces on displaced atoms, from which our own scripts take them. The scripts impose the crystal's symmetry and the acoustic sum rule, and find the modes."}, "notes": ["VASP calculated the vibrations at Γ from displacements in vdW-DF3-opt2, for the relaxed crystal."], "caution": "Some of these results are doubtful; see the notes after them.", "values": {"lowest_optical_vibration_at_Γ_in_cm⁻¹": 9, "highest_vibration_at_Γ_without_the_longitudinal_shift_in_cm⁻¹": 9}, "structure": {"cell": {"a": 6.359}, "sites": [["Sn", "4a", 0, 0, 0], ["Te", "4b", 0.5, 0.5, 0.5]], "relaxed_in": "vdW-DF3-opt2", "starting_structure": "a measured one from the Crystallography Open Database"}, "notes_on_the_results": {"notes": ["Optical vibrations at Γ in cm⁻¹: 9 (×3). Its kinetic energy is 52% Sn and 48% Te.", "The lowest frequency is too near zero to tell whether the crystal would distort, since for such a vibration a real one under 20 cm⁻¹ can't be told from an imaginary one.", "Each element's frequency in cm⁻¹, if one of its atoms moved in every primitive cell, all in step, with the other atoms held, as a root mean square over sites and directions: Sn 7 and Te 6. The root mean square of all the frequencies at Γ, with the three acoustic ones as zero, is 6 cm⁻¹."], "on_the_method": {"caveats": ["The lowest frequency is too near zero to tell whether the crystal would distort, since for such a vibration a real one under 20 cm⁻¹ can't be told from an imaginary one."]}}, "run_times": {"this_calculation": ["VASP, vdW-DF3-opt2 forces in one displaced cell for Γ phonons, 2 runs (2 atoms, 15×15×15 k-mesh): 59 to 64 s each on 16 vCPUs (AMD EPYC)."]}}